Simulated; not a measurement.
{"formula": "Ba3Pb2(BO3)3Br", "space_group": "C222_1", "property": "band gap", "method": {"name": "HSE06, without phonons or spin–orbit coupling, but for the values that name the coupling", "program": "dft", "known_error": "In our tests on ten halides of Tl or Pb, HSE06 without spin–orbit coupling missed the measured gap by 0.3 eV on average, either way."}, "notes": ["HSE06's band edges were sought on its k-mesh, at points where the ground state's bands lie at or near their edges, and where its own levels pointed to a narrower gap. So a place that symmetry doesn't fix is usually taken from those bands, and is only rough.", "The change that spin–orbit coupling makes to the gap is from HSE06 made self-consistent with it.", "In our tests on five halides of Tl or Pb, HSE06's gap with the coupling was 0.4 to 1.0 eV narrower than the measured one.", "Coordinates of k are in the reciprocal axes of the conventional cell."], "structure": {"cell": {"a": 10.576, "b": 14.161, "c": 8.139}, "sites": [["Ba", "4a", 0.2399, 0, 0], ["Ba", "4b", 0, 0.3481, 0.25], ["Ba", "4b", 0, 0.6485, 0.25], ["Pb", "8c", 0.1521, 0.1185, 0.4157], ["B", "4a", 0.619, 0, 0], ["B", "8c", 0.2121, 0.2179, 0.0422], ["O", "4a", 0.489, 0, 0], ["O", "8c", 0.139, 0.1622, 0.1439], ["O", "8c", 0.1636, 0.3033, 0.9892], ["O", "8c", 0.169, 0.3103, 0.4937], ["O", "8c", 0.1823, 0.4937, 0.8503], ["Br", "4b", 0, 0.9126, 0.25]], "relaxed_in": "r²SCAN", "starting_structure": "a calculated one from the Materials Project"}, "values": {"band_gap_eV": 4.27, "gap_type": "indirect", "valence_top_at": "Γ", "conduction_bottom_at": "near k = (0.57, 0, 0)", "least_direct_gap_eV": 4.31, "least_direct_gap_at": "Γ", "band_gap_with_spin_orbit_eV": 3.72, "least_direct_gap_with_spin_orbit_eV": 3.78}, "ground_state": {"method": "r²SCAN", "program": "dft", "energy_above_hull_meV_per_atom": 0, "band_gap_eV": 3.7, "band_gap_with_spin_orbit_eV": 3.15, "magnetic_order": "none"}, "run_times": {"this_property": ["HSE06 single point with band energies (36 atoms, 3×3×3 k-mesh, bands at 6 k-points): 66 s on 32 vCPUs (AMD EPYC).", "HSE06 single point with band energies (36 atoms, 8 k-points, bands at 2 k-points): 70 s on 16 vCPUs (AMD EPYC).", "HSE06+SOC single point with band energies (36 atoms, 8 k-points, bands at 2 k-points): 3.0 min on 32 vCPUs (AMD EPYC).", "Together these used 2.5 vCPU-hours."]}}